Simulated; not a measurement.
{"formula": "Mn2Al3", "space_group": "P4_132", "property": "Raman spectrum", "method": {"name": "harmonic modes at Γ, from force constants by displacements in r²SCAN", "program": "The DFT code, with our own scripts for the modes and their symmetries", "known_error": "In our tests on 8 metals, half of 23 measured Raman lines were met within 2.1%, but three were 13 to 15% off."}, "notes": ["The lines' areas aren't calculated.", "The magnetic order has less symmetry than the atoms, and the modes are averaged over its domains, so any splitting that it causes is left out.", "Scattering by magnons is left out.", "The k-points can move a metal's low modes far: in our tests a denser mesh raised one by half in one metal, and made a large imaginary one real in another.", "The remaining notes are on the crystal's structure and ground state.", "r²SCAN can give a metal moments that are too large, or that the real one lacks, and can choose the wrong order."], "caution": "Some of these results are doubtful; see the notes after them.", "structure": {"cell": {"a": 6.538}, "sites": [["Mn", "8c", 0.0638, 0.0638, 0.0638], ["Al", "12d", 0.125, 0.2011, 0.4511]], "relaxed_in": "r²SCAN", "starting_structure": "a calculated one from the Materials Project"}, "values": {"lines_allowed_by_symmetry": 14, "strongest_line_cm-1": null, "strongest_line_percent_of_area": null, "strongest_line_efficiency_1e-9_per_cm_per_sr": null, "total_efficiency_1e-9_per_cm_per_sr": null, "lines": [{"frequency_cm-1": 143, "symmetry": "E", "kinetic_energy_and_motion": "Mn 93%"}, {"frequency_cm-1": 167, "symmetry": "A1", "kinetic_energy_and_motion": "Mn 89%"}, {"frequency_cm-1": 189, "symmetry": "T2", "kinetic_energy_and_motion": "Mn 62%, Al 38%"}, {"frequency_cm-1": 211, "symmetry": "E", "kinetic_energy_and_motion": "Al 85%, Mn 15%"}, {"frequency_cm-1": 213, "symmetry": "T2", "kinetic_energy_and_motion": "Mn 79%, Al 21%"}, {"frequency_cm-1": 228, "symmetry": "T2", "kinetic_energy_and_motion": "Al 67%, Mn 33%"}, {"frequency_cm-1": 243, "symmetry": "E", "kinetic_energy_and_motion": "Al 77%, Mn 23%"}, {"frequency_cm-1": 248, "symmetry": "T2", "kinetic_energy_and_motion": "Mn 78%, Al 22%"}, {"frequency_cm-1": 256, "symmetry": "E", "kinetic_energy_and_motion": "Al 51%, Mn 49%"}, {"frequency_cm-1": 293, "symmetry": "T2", "kinetic_energy_and_motion": "Al 57%, Mn 43%"}, {"frequency_cm-1": 304, "symmetry": "T2", "kinetic_energy_and_motion": "Al 97%"}, {"frequency_cm-1": 317, "symmetry": "E", "kinetic_energy_and_motion": "Al 80%, Mn 20%"}, {"frequency_cm-1": 354, "symmetry": "A1", "kinetic_energy_and_motion": "Al 89%"}, {"frequency_cm-1": 356, "symmetry": "T2", "kinetic_energy_and_motion": "Al 98%"}], "optical_modes_by_where_symmetry_allows_them": {"Raman": "2A1 + 5E + 7T2", "infrared": "7T1", "neither Raman nor infrared": "3A2"}}, "ground_state": {"method": "r²SCAN", "program": "dft", "energy_above_hull_meV_per_atom": 92, "magnetic_order": "antiferromagnetic"}, "notes_on_the_results": {"notes": ["In r²SCAN the crystal has no gap, so any laser would be in resonance.", "A separate calculation of its harmonic spectrum, by frozen waves, found no imaginary mode at its own wavevectors.", "The remaining notes are on the crystal's structure and ground state.", "In its magnetic order, a distortion strains the crystal by up to 0.9% and shifts atoms by up to 0.04 Å, which is averaged out in the structure that is given."]}, "run_times": {"this_property": ["r²SCAN finite-difference Γ-point phonons with their ground state (40 atoms, 160 k-points, spin-polarised): 7.2 h on 16 vCPUs (AMD EPYC)."]}}